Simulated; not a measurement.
{"formula": "La2AgZn2", "space_group": "P4/mbm", "property": "Bader charges", "method": {"name": "r²SCAN, with Bader's analysis of the density", "program": "our DFT code", "known_error": "In our tests on over 100 crystals, our DFT code's and VASP's mean charges of an element differed by 0.01 e in the median, and by about 0.3 e at most, in perchlorates, where our DFT code's match a calculation with all the electrons."}, "notes": ["A Bader charge is not an oxidation state: in a salt it's usually smaller, and in an alloy it also counts how the atoms share the space.", "Our own script averages the atoms' charges, and gives any maximum of the density on a bond between two like atoms of a non-metal or metalloid to those atoms.", "Electrons between the atoms, as in an electride, count as an atom's unless the density has a maximum there."], "structure": {"cell": {"a": 7.207, "c": 4.698}, "sites": [["La", "4g", 0.1622, 0.6622, 0], ["Ag", "2b", 0, 0, 0.5], ["Zn", "4h", 0.3667, 0.8667, 0.5]], "relaxed_in": "r²SCAN", "starting_structure": "a calculated one from the Alexandria database"}, "values": {"mean_charges_e": {"La": 1.08, "Ag": -0.86, "Zn": -0.65}, "mean_basin_volumes_Å3": {"La": 25.6, "Ag": 28.4, "Zn": 21.2}}, "ground_state": {"method": "r²SCAN", "program": "our DFT code", "energy_above_hull_meV_per_atom": 72, "magnetic_order": "none"}, "run_times": {"this_property": ["Our DFT code, r²SCAN single point with Bader charges (10 atoms, 350 k-points): 47 s on 4 vCPUs (Intel Xeon)."]}}